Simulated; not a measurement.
{"formula": "Sc6Mn2Ga", "space_group": "Immm", "property": "magnetic ground state among collinear orders", "method": {"name": "r²SCAN", "program": "dft", "known_error": "On metals of V to Ni other than oxides and halides in our tests, it told rightly whether a magnet has a net moment or is an antiferromagnet in 82 of 96, made strong magnets' net moments 14% too large on average, and gave moments to 13 of 22 that have no magnetic order. Its competing phases and elements may have used any of our builds. Put on one zero, their energies agreed within 0.13 meV per atom in nine of ten, but about one magnetic run in fifty ended in another state."}, "notes": ["The moments are spins alone, and a site's is that within a sphere whose radius is about 0.4 of its atom's shortest bond.", "A label such as Sc1 counts that element's sites, in the structure's order.", "Moments that are too large can reverse the polarisation's sign, as they do in iron.", "In our tests r²SCAN made most magnetic metals' net moments too large, a few by over half. A weak moment can be several times too large, and even a large one may not be real."], "caution": "Some of these results are doubtful; see the notes after them.", "structure": {"cell": {"a": 8.887, "b": 9.18, "c": 9.245}, "sites": [["Sc", "8l", 0, 0.2123, 0.1744], ["Sc", "8m", 0.3, 0, 0.2485], ["Sc", "8n", 0.3218, 0.2738, 0], ["Mn", "4e", 0.1449, 0, 0], ["Mn", "4i", 0, 0, 0.3677], ["Ga", "2b", 0, 0.5, 0.5], ["Ga", "2d", 0.5, 0, 0.5]], "relaxed_in": "r²SCAN", "starting_structure": "a calculated one from the Alexandria database"}, "values": {"magnetic_order": "ferromagnetic", "kind_of_order_is_decided_in_this_method": false, "net_moment_μB_per_formula_unit": 4.06, "magnetisation_T": 0.25, "site_moments_μB": {"Sc1": -0.25, "Sc2": -0.09, "Sc3": -0.35, "Mn1": 3.21, "Mn2": 3.12}, "spin_polarisation_at_fermi_level_percent": -22, "list_of_orders": [{"order": "parallel spins", "energy_meV_per_magnetic_atom": 0}, {"order": "spins opposed in none of the Mn2–Mn2 pairs at 2.45 Å, none of the Mn1–Mn1 pairs at 2.58 Å, half of the Mn1–Mn2 pairs at 5.70 Å and none of the Mn1–Mn1 pairs at 6.31 Å", "energy_meV_per_magnetic_atom": 23}, {"order": "spins opposed in none of the Mn2–Mn2 pairs at 2.45 Å, all of the Mn1–Mn1 pairs at 2.58 Å, none of the Mn1–Mn2 pairs at 5.70 Å and none of the Mn1–Mn1 pairs at 6.31 Å", "energy_meV_per_magnetic_atom": 26}, {"order": "spins opposed in all of the Mn2–Mn2 pairs at 2.45 Å, none of the Mn1–Mn1 pairs at 2.58 Å, half of the Mn1–Mn2 pairs at 5.70 Å and none of the Mn1–Mn1 pairs at 6.31 Å", "energy_meV_per_magnetic_atom": 48}]}, "ground_state": {"method": "r²SCAN", "program": "dft", "energy_above_hull_meV_per_atom": 66}, "notes_on_the_results": {"notes": ["By their coarse meshes of k-points, the list's energies can be several meV off.", "The polarisation is averaged over about 0.1 eV, and is negative since it favours the minority spin.", "The magnetic order is undecided, since the lowest states are too close to rank with confidence. One of them has opposed spins and no net moment, and the values are for another. The opposed moments on Sc are too small to count in the order's name, and over 0.5 μB they would make it ferrimagnetic.", "This is the lowest state found from 19 collinear starts. The list's distances and energies, per Mn, are from rougher runs with fewer k-points, on the structure relaxed from parallel spins. With the two compared states relaxed and with the full k-points, the best other state (spins opposed in none of the Mn2–Mn2 pairs at 2.45 Å, all of Mn1–Mn1 at 2.58 Å, none of Mn1–Mn2 at 5.70 Å and none of Mn1–Mn1 at 6.31 Å) lies 3.2 meV per Mn higher. The list leaves out further states, from +35 up."]}}